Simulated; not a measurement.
{"formula": "In2TeSe2", "space_group": "I4_1md", "property": "orbital make-up of the electronic states", "method": {"name": "r²SCAN+rVV10, with Löwdin's projections of the states", "program": "our DFT code", "known_error": "In our tests on 61 crystals, our DFT code and VASP agreed within 0.05 eV on a centre and 1 point on a share nine times in ten, but another choice of orbitals often changes a share by 10 to 60% of itself, and typically moves a centre by 0.1 eV, or by 0.3 for an early metal's d and 0.7 for a metal's p."}, "notes": ["Our DFT code projects the states on free atoms' orbitals, made orthogonal by Löwdin's method, and our own script averages over energy, so counts and shares are approximate.", "A shell's centre is the mean energy of the middle 80% of its filled states, over all its element's atoms, and its marks are the means around their 10% and 90% points. Its count includes its share of the bonds, so a formally empty shell has one too.", "Energies are from the valence-band top, and states are counted down to −17 eV. A shell may have gaps between its marks, so its centre is a mean and needn't be a level. Weight in a distant band can pull a mark far out, and the centre too.", "The shares of the highest filled and the lowest empty state are means over any states that are degenerate with them. Those within 0.3 eV can differ, since a flatter band nearby can outweigh that state.", "The rest of the states lies in shells that aren't named, such as most elements' outer s, or in no orbital, as between the atoms.", "These states are calculated without spin–orbit coupling, which would split In 5p, Se 4p and Te 5p.", "The remaining notes are on the crystal's structure and ground state.", "The gap in r²SCAN+rVV10 is typically 20 to 30% too narrow, by our tests.", "With spin–orbit coupling a gap in r²SCAN+rVV10 is usually too narrow, so it needn't be nearer the real one than the gap without."], "structure": {"cell": {"a": 7.698, "c": 11.449}, "sites": [["In", "8b", 0, 0.23, 0], ["Te", "4a", 0, 0, 0.5946], ["Se", "8b", 0, 0.2457, 0.2263]], "relaxed_in": "r²SCAN+rVV10", "starting_structure": "a calculated one, made by putting other elements into a structure from the Materials Project or the Crystallography Open Database and relaxing it with the learned potential PET-OMat"}, "values": {"filled_shells": {"In 5s": {"electrons_per_atom": 1.0, "centre_eV": -5.58, "lower_mark_eV": -11.6, "upper_mark_eV": -3.5}, "In 5p": {"electrons_per_atom": 1.6, "centre_eV": null, "lower_mark_eV": null, "upper_mark_eV": -1.3}, "Te 5s": {"electrons_per_atom": 1.7, "centre_eV": -10.06, "lower_mark_eV": -10.4, "upper_mark_eV": -6.3}, "Te 5p": {"electrons_per_atom": 4.4, "centre_eV": -1.3, "lower_mark_eV": -3.8, "upper_mark_eV": -0.2}, "Se 4p": {"electrons_per_atom": 4.5, "centre_eV": -2.28, "lower_mark_eV": -5.1, "upper_mark_eV": -0.9}}, "shares_within_0.3_eV_of_the_valence_band_top_percent": {"Te 5p": 73, "Se 4p": 22, "In 5p": 2, "the rest": 2}, "shares_within_0.3_eV_of_the_conduction_band_bottom_percent": {"In 5s": 42, "Se 4p": 23, "Te 5p": 20, "Te 5s": 3, "In 5p": 2, "the rest": 10}, "shares_of_the_highest_filled_state_percent": {"Te 5p": 52, "Se 4p": 45, "In 5p": 2, "the rest": 2}, "shares_of_the_lowest_empty_state_percent": {"In 5s": 45, "Se 4p": 21, "Te 5p": 19, "Te 5s": 3, "the rest": 11}}, "ground_state": {"method": "r²SCAN+rVV10", "program": "our DFT code", "energy_above_hull_meV_per_atom": 7, "magnetic_order": "none"}, "notes_on_the_results": {"notes": ["Part of In 5p lies far down, among the s bands, which pull its lower mark down to −12.4 eV, and can pull its centre too, which comes out at −4.63 eV, so neither is given as a value."]}, "run_times": {"this_property": ["Our DFT code, r²SCAN+rVV10 single point with density of states (10 atoms, 5×5×5 k-mesh, 10×10×10 k-mesh for the density of states): 57 s on 16 vCPUs (AMD EPYC)."]}}